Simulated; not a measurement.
{"formula": "MgPdTi6S12", "space_group": "C2/m", "property": "electric field gradients and quadrupole couplings", "method": {"name": "r²SCAN", "program": "dft", "known_error": "In our tests on 74 crystals, 83 quadrupole couplings of various elements lay typically 10% from the measured ones, and within 25% four times in five, though small ones can be far off."}, "notes": ["The gradients are for atoms at rest. Vzz is the tensor's principal value of largest size. A coupling is the size of eQVzz/h, for the isotope's tabulated quadrupole moment Q (Stone, IAEA, INDC(NDS)-0833, 2021). A site's number counts its element's sites in the structure's order."], "caution": "Some of these results are doubtful; see the notes after them.", "values": {"sites": {"Mg": {"Vzz_1e21_V_per_m2": -0.65, "asymmetry": 0.21, "isotope": "25Mg", "quadrupole_coupling_size_MHz": 3.11, "highest_NQR_line_MHz": 0.924}, "Pd": {"Vzz_1e21_V_per_m2": null}, "Ti1": {"Vzz_1e21_V_per_m2": -2.48, "asymmetry": 0.01, "Vzz_axis": "at 56° to its shortest bond (to S)", "isotope": "49Ti", "quadrupole_coupling_size_MHz": 14.8, "highest_NQR_line_MHz": 3.18}, "Ti2": {"Vzz_1e21_V_per_m2": -1.78, "asymmetry": 0.18, "Vzz_axis": "at 56° to its shortest bond (to S)", "isotope": "49Ti", "quadrupole_coupling_size_MHz": 10.6, "highest_NQR_line_MHz": 2.27}, "S1": {"Vzz_1e21_V_per_m2": 1.67, "asymmetry": 0.16, "isotope": "33S", "quadrupole_coupling_size_MHz": 2.8, "highest_NQR_line_MHz": 1.4}, "S2": {"Vzz_1e21_V_per_m2": 4.8, "asymmetry": 0.26, "isotope": "33S", "quadrupole_coupling_size_MHz": 8.05, "highest_NQR_line_MHz": 4.07}, "S3": {"Vzz_1e21_V_per_m2": 4.4, "asymmetry": 0.09, "isotope": "33S", "quadrupole_coupling_size_MHz": 7.39, "highest_NQR_line_MHz": 3.7}, "S4": {"Vzz_1e21_V_per_m2": 1.6, "asymmetry": 0.15, "isotope": "33S", "quadrupole_coupling_size_MHz": 2.68, "highest_NQR_line_MHz": 1.35}}}, "structure": {"cell": {"a": 13.51, "b": 10.269, "c": 5.938, "beta": 115.98}, "sites": [["Mg", "2a", 0, 0, 0], ["Pd", "2d", 0, 0.5, 0.5], ["Ti", "4i", 0.26, 0, 0.2549], ["Ti", "8j", 0.2467, 0.3337, 0.2539], ["S", "4i", 0.135, 0, 0.4641], ["S", "4i", 0.3709, 0, 0.0285], ["S", "8j", 0.1294, 0.3294, 0.4623], ["S", "8j", 0.1352, 0.1649, 0.967]], "relaxed_in": "r²SCAN", "starting_structure": "a guess, made by putting other elements into another crystal's structure, and relaxing or resizing it with learned potentials"}, "ground_state": {"method": "r²SCAN", "program": "dft", "energy_above_hull_meV_per_atom": 5, "magnetic_order": "none"}, "notes_on_the_results": {"notes": ["In 10²¹ V/m², Vzz comes out as +2.95 (asymmetry 0.42) at Pd. That isn't given as a value, since it's what is left of large parts that cancel, on which our codes have disagreed.", "At Mg, S1, S2, S3 and S4, a coarser mesh of k-points may change the gradient by up to a quarter, or by 0.04 × 10²¹ V/m² where it is small."]}, "run_times": {"this_property": ["r²SCAN single point with electric field gradients, 2 runs (20 atoms): 18 s (288 k-points) and 32 s (540 k-points) on 16 vCPUs (AMD EPYC)."]}}